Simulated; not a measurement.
{"formula": "Zr3TiBi2", "space_group": "Immm", "property": "relaxed structure and formation energy", "method": {"name": "r²SCAN", "program": "dft", "known_error": "On compounds other than oxides and halides in our tests, it missed measured formation enthalpies by 0.06 eV per atom and volumes by 1.6% on average. Its competing phases and elements may have used any of our builds. Put on one zero, their energies agreed within 0.13 meV per atom in nine of ten, but about one magnetic run in fifty ended in another state."}, "notes": ["A learned potential took the relaxation's first steps, and DFT finished it. No distortion of lower symmetry was looked for, except any that an order of spins or orbitals brings, so the crystal may be unstable against one.", "The values with spin–orbit coupling rest on a further run, with no atom moved and the spins started along c. All the others leave it out. In our tests on four compounds of Pb, formation energies lay 0.12 eV per atom below measured enthalpies on average without the coupling, and 0.03 below with it.", "The hull is built from a list of measured and predicted phases of these elements, in the same method. Most of those were relaxed by a learned potential and then loosely by DFT, which in a few left the potential's cell as it was.", "In our tests the cohesive energies of 22 transition metals missed by 0.4 eV per atom on average, and a compound carries its elements' errors in proportion.", "Without spin–orbit coupling, which lowers free atoms of Tl, Pb, Bi and Po, the cohesive energy is too high.", "The states at the Fermi level are averaged over about 0.1 eV.", "A label such as Zr1 counts that element's sites, in the structure's order.", "The formation energy is relative to ω-Zr (lower in r²SCAN than its usual form), ω-Ti (lower in r²SCAN than its usual form) and rhombohedral Bi.", "Our list of phases has no other structure of this formula, so none was compared."], "caution": "Some of these results are doubtful; see the notes after them.", "values": {"formation_energy_eV_per_atom": -0.405, "energy_above_hull_meV_per_atom": 0, "cohesive_energy_eV_per_atom": 4.79, "band_gap_eV": 0.0, "states_at_fermi_level_per_eV_per_atom": 0.4, "unenhanced_sommerfeld_coefficient_mJ_per_K2_per_mol_of_atoms": 0.94, "density_g_per_cm3": 8.92, "volume_Å3_per_atom": 22.93, "magnetic_order": "antiferromagnetic", "kind_of_order_is_decided_in_this_method": true, "net_moment_μB_per_formula_unit": 0.0, "formation_energy_with_spin_orbit_eV_per_atom": -0.371, "band_gap_with_spin_orbit_eV": 0.0, "states_at_fermi_level_with_spin_orbit_per_eV_per_atom": 0.4, "dimensions_of_bonding": 3, "is_polar": false, "nearest_neighbours_Å": {"Zr–Ti": 2.95, "Ti–Bi": 2.96, "Zr–Bi": 3.0}, "neighbours": {"Zr1": "4 Ti at 2.95 Å, 4 Bi at 3.07 Å and 4 Zr at 3.39 Å [cuboctahedron]", "Zr2": "5 Bi (1 at 3.00 and 4 at 3.01 Å), 2 Zr at 3.39 Å and 2 Ti at 3.49 Å", "Ti": "8 Zr (4 at 2.95 and 4 at 3.49 Å) and 4 Bi at 2.96 Å [distorted cuboctahedron]", "Bi": "2 Ti at 2.96 Å and 7 Zr (1 at 3.00, 4 at 3.01 and 2 at 3.07 Å)"}, "lowest_mixture_of_other_formulas": [{"formula": "Zr10Bi7", "space_group": "P-31m", "share_of_atoms": 0.354, "formation_energy_eV_per_atom": -0.463, "structure_is_by_analogy": true}, {"formula": "ZrTi2Bi", "space_group": "Cmcm", "share_of_atoms": 0.333, "formation_energy_eV_per_atom": -0.318, "structure_is_from": "Alexandria"}, {"formula": "Zr2Bi", "space_group": "I4/mmm", "share_of_atoms": 0.312, "formation_energy_eV_per_atom": -0.416, "structure_is_by_analogy": true}], "energy_above_that_mixture_meV_per_atom": -5}, "structure": {"cell": {"a": 4.018, "b": 4.333, "c": 15.803}, "sites": [["Zr", "2a", 0, 0, 0], ["Zr", "4j", 0.5, 0, 0.1728], ["Ti", "2c", 0.5, 0.5, 0], ["Bi", "4j", 0.5, 0, 0.3627]], "relaxed_in": "r²SCAN", "before_relaxation": {"source": "a calculated one from the Alexandria database", "space_group": "Immm", "cell": {"a": 4, "b": 4.311, "c": 16.051}, "sites": [["Zr", "2a", 0, 0, 0], ["Zr", "4j", 0.5, 0, 0.1756], ["Ti", "2c", 0.5, 0.5, 0], ["Bi", "4j", 0.5, 0, 0.3642]]}}, "notes_on_the_results": {"notes": ["The relaxed crystal is itself among the listed phases, one from Alexandria.", "Only some starts reach its moments, and DFT often gives such a metal moments that the real one lacks, so this one's may not be real.", "In its magnetic order, a distortion strains the crystal by up to 0.2% and shifts atoms by up to 0.02 Å, which is averaged out in the structure that is given."]}, "run_times": {"relaxation_and_ground_state": ["The learned potential PET-MAD, first guess at the structure, which DFT may not use (6 atoms): 16 s on 4 vCPUs (AMD EPYC).", "r²SCAN single point, 13 runs: from 9 s (6 atoms, 64 k-points, spin-polarised) to 38 s (12 atoms, 144 k-points, spin-polarised, light settings) on 4 vCPUs (AMD EPYC), summing to 3.8 min.", "r²SCAN single point, 7 runs (12 atoms, spin-polarised): from 11 s (144 k-points, light settings) to 38 s (360 k-points) on 16 vCPUs (AMD EPYC), summing to 2.0 min.", "r²SCAN relaxation, 6 runs: from 12 s (6 atoms, 675 k-points, 5 steps) to 35 s (12 atoms, 160 k-points, spin-polarised, 6 steps) on 16 vCPUs (AMD EPYC), summing to 1.8 min.", "r²SCAN single point with band energies (12 atoms, 360 k-points, bands at 214 k-points, spin-polarised): 51 s on 16 vCPUs (AMD EPYC).", "r²SCAN single point with density of states (12 atoms, 80 k-points, 640-point k-mesh for the density of states, spin-polarised): 29 s on 16 vCPUs (AMD EPYC).", "r²SCAN+SOC single point with density of states (12 atoms, 80 k-points, 640-point k-mesh for the density of states): 86 s on 16 vCPUs (AMD EPYC).", "Together these used 2.0 vCPU-hours."]}}